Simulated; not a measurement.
{"series": "Capture at the levels of Ir_i in wurtzite GaN", "what_changes": "the charge", "about": "These values are gathered from the members' own records, and the series may have further members that aren't given here. A pair of members is compared in the methods that have both. The methods disagree on it if two put it in opposite orders, each by more than any stated margin, and it's otherwise too close to tell if one is within that margin. Signs are counted likewise. A percentage is null where the mean size is within the margin. Agreement between methods doesn't show that they're right.", "quantities": [{"quantity": "the level above the valence band, in eV", "methods_and_checks": ["DFT, in supercells of 120 to 224 sites, with the screened hybrid HSE06, r²SCAN with 1/ε∞ of exact exchange (DD-r²SCAN), the middle-range hybrid HISS and plain r²SCAN. Each has its own band edges and its own curves, along the line between the two charges' minima. A small v is a vacancy. HSE06's levels passed their lab check, missing 55 measured ones, mostly in Si, Ge and GaN, by 0.13 eV on average (10% of the gap), while HISS's and r²SCAN's failed it. HSE06's differences within a host missed by 0.14 eV, nearly their own mean size, its only three in oxides were about 0.4 eV too shallow, and no gate oxide or silicon nitride was checked."], "members": [{"member": "(+2/+1)", "note": "+2 is never the stable charge.", "HSE06": 0.94, "DD-r²SCAN": 1.18, "HISS": 1.29, "r²SCAN": 0.49}, {"member": "(+1/0)", "note": "Its own record has further notes.", "HSE06": 2.24, "DD-r²SCAN": 2.39, "HISS": 2.59, "r²SCAN": 1.63}, {"member": "(0/-1)", "HSE06": 2.59, "DD-r²SCAN": 2.83, "HISS": 3.09, "r²SCAN": 2.03}], "agreement": {"margin": 0.03, "all methods": {"on_each_member's_sign": {"agree": 3, "disagree": 0}, "on_each_pair's_order": {"agree": 3, "disagree": 0}}, "DD-r²SCAN against HSE06": {"on_each_member's_sign": {"agree": 3, "disagree": 0}, "on_each_pair's_order": {"agree": 3, "disagree": 0}, "mean_difference": 0.21, "mean_absolute_difference_as_percent_of_the_mean_size": 10.9, "mean_absolute_difference_in_changes_between_members_as_percent_of_their_mean_size": 5.5}, "HISS against HSE06": {"on_each_member's_sign": {"agree": 3, "disagree": 0}, "on_each_pair's_order": {"agree": 3, "disagree": 0}, "mean_difference": 0.4, "mean_absolute_difference_as_percent_of_the_mean_size": 20.8, "mean_absolute_difference_in_changes_between_members_as_percent_of_their_mean_size": 9.1}, "r²SCAN against HSE06": {"on_each_member's_sign": {"agree": 3, "disagree": 0}, "on_each_pair's_order": {"agree": 3, "disagree": 0}, "mean_difference": -0.54, "mean_absolute_difference_as_percent_of_the_mean_size": 28.1, "mean_absolute_difference_in_changes_between_members_as_percent_of_their_mean_size": 9.7}}}, {"quantity": "the mean of the two charges' relaxation energies, in eV", "methods_and_checks": ["DFT, in supercells of 120 to 224 sites, with the screened hybrid HSE06, r²SCAN with 1/ε∞ of exact exchange (DD-r²SCAN), the middle-range hybrid HISS and plain r²SCAN. Each has its own band edges and its own curves, along the line between the two charges' minima. A small v is a vacancy. These missed their lab check: 20 in HSE06, mostly in GaN, were too large by 0.17 eV on average (53% of their mean), as an offset and not a factor, though changes within a host were good to 28%."], "members": [{"member": "(+2/+1)", "note": "+2 is never the stable charge.", "HSE06": 0.6, "DD-r²SCAN": 0.61, "HISS": 0.66, "r²SCAN": 0.53}, {"member": "(+1/0)", "note": "Its own record has further notes.", "HSE06": 1.08, "DD-r²SCAN": 1.09}, {"member": "(0/-1)", "HSE06": 0.58, "DD-r²SCAN": 0.63, "HISS": 0.65, "r²SCAN": 0.55}]}, {"quantity": "the classical barrier to capturing an electron, in eV, where the level is in the gap and the curves give one under 2.5", "methods_and_checks": ["DFT, in supercells of 120 to 224 sites, with the screened hybrid HSE06, r²SCAN with 1/ε∞ of exact exchange (DD-r²SCAN), the middle-range hybrid HISS and plain r²SCAN. Each has its own band edges and its own curves, along the line between the two charges' minima. A small v is a vacancy. These missed their lab check: half of 16 in HSE06 were 0.12 to 2.3 eV where the measured activation energy is under 0.09, so a high one doesn't show that the real capture is slow."], "members": [{"member": "(+2/+1)", "note": "+2 is never the stable charge."}, {"member": "(+1/0)", "note": "Its own record has further notes.", "HSE06": 0.01, "r²SCAN": 0.01}, {"member": "(0/-1)", "HSE06": 0.0, "DD-r²SCAN": 0.02, "HISS": 0.03, "r²SCAN": 0.02}]}, {"quantity": "the classical barrier to capturing a hole, in eV, where the level is in the gap and the curves give one under 2.5", "methods_and_checks": ["DFT, in supercells of 120 to 224 sites, with the screened hybrid HSE06, r²SCAN with 1/ε∞ of exact exchange (DD-r²SCAN), the middle-range hybrid HISS and plain r²SCAN. Each has its own band edges and its own curves, along the line between the two charges' minima. A small v is a vacancy. These missed their lab check: half of 16 in HSE06 were 0.12 to 2.3 eV where the measured activation energy is under 0.09, so a high one doesn't show that the real capture is slow."], "members": [{"member": "(+2/+1)", "note": "+2 is never the stable charge.", "HSE06": 0.08, "r²SCAN": 0.0}, {"member": "(+1/0)", "note": "Its own record has further notes. HSE06's and DD-r²SCAN's rest on an extended curve."}, {"member": "(0/-1)", "note": "HSE06's and r²SCAN's rest on an extended curve."}]}]}